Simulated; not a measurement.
{"series": "Guests put into the same voids of amorphous W₆₄B₂₀N₁₆, in which only the guest changes", "guest": "In", "host": "amorphous W₆₄B₂₀N₁₆", "what": "One extra In atom, put in turn into each cell's roomiest void and the roomiest that lies 4.5 Å or more from that, and the lowest way that was found out of the place in which it comes to rest. That can be the site of a host atom, which it has pushed away. These are single hops, often uphill or with neighbours moving too, and not a path across the film.", "method": "Plane-wave PAW DFT in our DFT code, in neutral cells at the host's own lattice, with a Gaussian smearing of 0.1 eV and no vibrational terms. r²SCAN relaxed the atoms to about 0.025 eV/Å, and ran climbing-image elastic bands to 0.06, at the one k-point (¼, ¼, ¼) and without the program's default test that a top has only one unstable direction. Its energies are single points with a search for lower electronic states, on a shifted 2×2×2 mesh, with a smooth cutoff centred on 510 eV, and are extrapolated to no smearing. PBEsol and RPBE have the same structures, scaled to the host's volume in that functional, with no relaxation or search of their own, so a very low barrier can come out negative. They start from r²SCAN's state, or for a foreign guest from V to Ni afresh, with a moment on it.", "search": "The learned potential PET-MAD-S 1.6 let the guest fall, up to six times, to any lower state that it found within 2 Å or behind a barrier under 0.3 eV. It then pulled it in up to 16 directions until it rested in a well 2 Å or more away, and relaxed up to six of those paths. r²SCAN ran up to four of the lowest. From r²SCAN's start, another learned potential then made bands to up to 32 points around the guest, and r²SCAN ran up to three of the lowest. Where r²SCAN met a lower start, both searches proposed again from there, for up to six rounds in all. r²SCAN's lowest band from the last start that moves the guest 1.8 Å or more is given, with any that ends in a well preferred. In 2 of the voids a like guest's result pointed to a much lower path or site, so its path, or its whole structure with this guest in its place, was tried too, with more rounds from any lower start. ", "definitions": "The solution energy is the cell's with the guest, less the host's and that of an atom of the guest's element. Where the host relaxed to a lower state once the guest was taken out, that state is the reference (host_settled_by_eV). The barrier is the path's top over its start, and the top over the element is the sum of those two. Any settling of the glass along the path counts in its top and end. Where the guest's resting place includes the chief moves of a still lower state, which the same cell reached once a guest was taken out in another run, that one is the reference (host_settled_in_another_run_by_eV). An element's reference is its crystal, relaxed in each functional: body-centred tetragonal In. A rate is (kT/h) exp(−barrier/kT), with that prefactor assumed, for a guest that is already at the start. It ignores the hop back, and so is no rate of diffusion. Neighbours lie within 0.45 Å of the sum of the two covalent radii. Charges and volumes are Bader's, and are null where the program warned of unstable basins at or beside the guest, and for Be, whose charges proved erratic. Moments are Hirshfeld's, and in a host that is otherwise no magnet a small one on the cell alone may be an artefact. atoms_near lists those within 3.6 Å of the guest, by their x, y and z from it in Å. band is at the one k-point, and gives each image's distance of the guest from its start in Å, and its energy in eV. Of the other bands, an unfinished one was usually stopped as too high, so its top is no saddle, and one to no well ends under 0.05 eV below its top. band's_warnings are the program's own codes. estimated_change_at_a_relaxed_volume_eV comes from the pressures and the bulk modulus, and isn't included in any value.", "lab_check": "This missed its check. It rests on three loose measurements of Cu's activation energy, with a mark of 25% on average. The last probably includes the energy of solution, and our mean top over the element is 58% under it. We found no value that we could use for amorphous Ta–N, Ta–Si–N, Ti–Si–N, W–N or a carbide. In 32 scored cases in metallic glasses the same barrier was on average 53% off, and too low in all. So these single hops' barriers and rates shouldn't be taken for those of long-range diffusion. No solution energy was checked.", "known_errors": "Sites differ, so in nitrides and carbides a case's mean solution energy has a standard error of about 0.24 eV (34% of its typical size), and its mean barrier one of 0.23 eV (18%). In other hosts those are 0.16 eV (26%) and 0.18 eV (16%). A missed path leaves a barrier too high, and a missed site leaves a solution energy too high and usually its barrier too low. A settling of the glass that no run exposed counts as binding, and leaves a solution energy too low. The later rounds of the search lowered the first round's top by over 0.1 eV in 161 of 791 voids. In 5% of hops the motion across the top is chiefly the host's, so the barrier of the guest's own step may differ. In 15 cases, a search twice as hard from another seed moved 90 solution energies by a mean of 0.24 eV (31% of their mean size): 22 down and 14 up by over 0.1 eV, and at worst by 2.0. It moved 88 barriers by a mean of 0.29 eV (22% of their mean size): 22 down and 24 up by over 0.1 eV, and at worst by 2.5. It moved those 15 cases' mean barriers by a mean of 0.16 eV (12% of their mean size). Going from the one k-point to the mesh moved 1309 barriers of voids and vacancies by a mean of 0.05 eV (5% of their mean size), and a 3×3×3 mesh then moved 16 voids' barriers by a mean of 0.02 eV (1% of their mean size). VASP's r²SCAN, on the same structures, differed from 23 barriers by a mean of 0.005 eV (0.5% of their mean size). The test of a top's order left 13 voids' barriers unchanged, 12 of them in metallic glasses. Three more, in trial cells of nitrides, gave no comparison, as the repeat found a lower start. No larger cell was tried.", "the_host": {"cells": "3 periodic cells with no surface, chosen from four or five for a low energy and no strong Bragg peak, though so small a cell can be partly ordered or demixed. Learned potentials quenched them from the melt (NEP89, under 1 GPa, at about 10 and 200 K/ps; PET-MAD-S 1.6 at about 400 K/ps), with springs to keep hot anions from pairing. The learned PET-MAD-S 1.6 annealed each briefly and kept whichever of 630 or more local disturbances, swaps of unlike atoms among them, lowered it, and r²SCAN relaxed it to about zero stress. Such a glass can still settle further, and a deposited film can be more porous, less pure or crystalline.", "atoms_in_a_cell": {"B": 22, "N": 18, "W": 70}, "in_r²SCAN_without_spin": {"density_g_cm3": 16.06, "one_cell's_rough_bulk_modulus_GPa": 290, "states_at_the_Fermi_level_per_eV_and_atom": 0.43, "mean_Bader_charges_e": {"B": -0.95, "N": -1.54, "W": 0.7}}}, "over_the_voids": {"solution_energy_eV": {"count": 6, "mean": {"PBEsol": 1.63, "RPBE": 1.93}, "r²SCAN's_range": [2.76], "r²SCAN's_standard_error": 0.3, "methods'_agreement_beyond_0.05_eV": {"on_each_member's_sign": {"agree": 6, "disagree": 0}, "on_each_pair's_order": {"agree": 14, "disagree": 0, "too_close_to_tell": 1}}}, "barrier_eV": {"count": 6, "mean": {"r²SCAN": 2.66, "PBEsol": 2.7, "RPBE": 2.47}, "r²SCAN's_range": [3.56], "r²SCAN's_standard_error": 0.48, "methods'_agreement_beyond_0.05_eV": {"on_each_member's_sign": {"agree": 6, "disagree": 0}, "on_each_pair's_order": {"agree": 14, "disagree": 0, "too_close_to_tell": 1}}}, "top_over_the_element_eV": {"count": 6, "mean": {"r²SCAN": 4.42, "PBEsol": 4.32, "RPBE": 4.4}, "r²SCAN's_range": [5.21], "r²SCAN's_standard_error": 0.31, "methods'_agreement_beyond_0.05_eV": {"on_each_member's_sign": {"agree": 6, "disagree": 0}, "on_each_pair's_order": {"agree": 14, "disagree": 1}}}}, "voids": [{"cell": 1, "took_the_site_of_a_host_atom": "W", "solution_energy_eV": {"PBEsol": 0.8, "RPBE": 1.1}, "barrier_eV": {"r²SCAN": 3.55, "PBEsol": 3.56, "RPBE": 3.29}, "top_over_the_element_eV": {"PBEsol": 4.36, "RPBE": 4.38}, "end_over_start_eV": {"r²SCAN": 3.48, "PBEsol": 3.46, "RPBE": 3.21}, "log10_of_the_hop's_rate_per_s": {"100 °C": {"r²SCAN": -35.1, "PBEsol": -35.1, "RPBE": -31.5, "spread": 3.6}, "400 °C": {"r²SCAN": -13.4, "PBEsol": -13.5, "RPBE": -11.5, "spread": 2.0}}, "host_settled_in_another_run_by_eV": {"r²SCAN": 0.24}, "in_r²SCAN": {"start's_distance_from_the_void_Å": 1.6, "at_the_start": {"neighbours": {"B": {"count": 1, "shortest_Å": 2.68, "mean_Å": 2.68}, "N": {"count": 1, "shortest_Å": 2.38, "mean_Å": 2.38}, "W": {"count": 10, "shortest_Å": 2.79, "mean_Å": 3.06}}, "charge_e": 0.78, "volume_Å³": 15.3, "moment_μB": 0.0}, "host_atoms_displaced_over_1_Å_at_the_start": {"B": 3, "N": 3, "W": 1}, "rise_in_the_cell's_pressure_on_insertion_GPa": 3.84, "estimated_change_at_a_relaxed_volume_eV": {"solution_energy": -0.25, "barrier": -0.44}, "at_the_top": {"neighbours": {"N": {"count": 2, "shortest_Å": 2.05, "mean_Å": 2.1}, "W": {"count": 9, "shortest_Å": 2.58, "mean_Å": 2.94}}, "charge_e": 0.71, "volume_Å³": 14.6, "moment_μB": 0.0, "atoms_near": "N 2.02 0.08 0.32; N -1.88 0.26 -1.02; W -2.37 -0.33 0.97; W -0.56 -0.92 -2.44; W 2.05 -0.69 -1.59; W 1.24 0.20 2.42; W -0.80 2.02 1.67; N -0.56 2.78 -0.14; W 2.32 -1.86 0.90; W -0.38 -2.26 2.18; W 0.17 -3.23 -0.69; W -2.77 2.05 -0.52; B -1.83 -2.58 -1.61"}, "moving_most_across_the_top": "the guest", "at_the_end": {"neighbours": {"N": {"count": 2, "shortest_Å": 2.12, "mean_Å": 2.17}, "W": {"count": 9, "shortest_Å": 2.53, "mean_Å": 2.84}}, "charge_e": 0.51, "volume_Å³": 14.2, "moment_μB": 0.0}, "jump_Å": 3.21, "neighbours_left_behind": 9, "other_atoms_that_moved_over_1_Å": ["B 2.7", "N 1.2", "N 1.0"], "band": [[0.0, 0.0], [0.1, 0.78], [0.1, 1.05], [0.0, 0.46], [0.1, 0.84], [0.1, 0.72], [1.0, 0.82], [1.3, 1.17], [1.9, 2.67], [2.7], [3.2, 3.45]], "other_bands'_tops_eV": ["3.54 (to no well)", "4.57 (unfinished)"], "proposed_paths_that_gave_no_band": 1, "moved_with_spin": false, "rise_in_the_cell's_pressure_from_start_to_top_GPa": 2.7}}, {"cell": 1, "doubts": ["Some of these results are doubtful; see the notes after them."], "barrier_eV": {"PBEsol": 0.7, "RPBE": 0.53}, "end_over_start_eV": {"r²SCAN": 0.39, "PBEsol": 0.74, "RPBE": 0.31}, "log10_of_the_hop's_rate_per_s": {"100 °C": {"r²SCAN": 5.1, "PBEsol": 3.4, "RPBE": 5.7, "spread": 2.3}, "400 °C": {"r²SCAN": 8.8, "PBEsol": 7.9, "RPBE": 9.2, "spread": 1.3}}, "in_r²SCAN": {"start's_distance_from_the_void_Å": 2.5, "at_the_start": {"neighbours": {"B": {"count": 1, "shortest_Å": 2.63, "mean_Å": 2.63}, "N": {"count": 1, "shortest_Å": 2.45, "mean_Å": 2.45}, "W": {"count": 8, "shortest_Å": 2.62, "mean_Å": 2.77}}, "charge_e": 0.14, "volume_Å³": 16.0, "moment_μB": 0.0, "atoms_near": "N -0.63 1.69 1.66; W 1.46 0.99 -1.94; B 1.21 -1.64 1.66; W -0.77 -2.36 0.90; W 1.18 2.30 0.90; W -2.73 0.28 -0.18; W -1.27 -0.24 -2.49; W 2.78 -0.06 0.58; W -1.39 -0.03 2.50; W 1.74 -2.22 -0.64; N -0.34 1.65 -2.69; N -1.11 -3.15 -0.84; B -0.30 3.53 -0.20"}, "host_atoms_displaced_over_1_Å_at_the_start": {"N": 2}, "rise_in_the_cell's_pressure_on_insertion_GPa": 4.27, "estimated_change_at_a_relaxed_volume_eV": {"solution_energy": -0.28, "barrier": -0.1}, "at_the_top": {"neighbours": {"B": {"count": 1, "shortest_Å": 2.62, "mean_Å": 2.62}, "N": {"count": 1, "shortest_Å": 2.35, "mean_Å": 2.35}, "W": {"count": 8, "shortest_Å": 2.65, "mean_Å": 2.78}}, "charge_e": 0.17, "volume_Å³": 15.9, "moment_μB": 0.0}, "moving_most_across_the_top": "B, 6.5 Å from the guest", "at_the_end": {"neighbours": {"N": {"count": 2, "shortest_Å": 2.15, "mean_Å": 2.36}, "W": {"count": 10, "shortest_Å": 2.71, "mean_Å": 2.95}}, "charge_e": 0.39, "volume_Å³": 15.4, "moment_μB": 0.0}, "jump_Å": 1.88, "neighbours_left_behind": 4, "other_atoms_that_moved_over_1_Å": ["B 2.3", "B 1.3"], "band": [[0.0, 0.0], [0.0, 0.23], [0.1, 0.66], [0.1, 0.15], [0.2, 0.0], [0.8, 0.1], [1.8, 0.58], [1.8, -0.79], [1.8, -0.49], [1.8, -0.66], [1.9, 0.56]], "band's_warnings": ["neb_end_point"], "other_bands'_tops_eV": ["2.84 (unfinished)", "4.90 (unfinished)"], "moved_with_spin": false, "rise_in_the_cell's_pressure_from_start_to_top_GPa": 0.75}, "notes_on_the_results": {"doubts": ["The motion across the top is chiefly that of other atoms, so the barrier of the hopping atom's own step may differ.", "Between its ends the band dips 0.8 eV below both, so the barrier isn't that of leaving the lowest state on the way."]}}, {"cell": 2, "took_the_site_of_a_host_atom": "W", "solution_energy_eV": {"r²SCAN": 1.65, "PBEsol": 1.6, "RPBE": 1.81}, "barrier_eV": {"r²SCAN": 3.56, "PBEsol": 3.52, "RPBE": 3.38}, "top_over_the_element_eV": {"r²SCAN": 5.21, "PBEsol": 5.11, "RPBE": 5.19}, "end_over_start_eV": {"r²SCAN": 1.47, "PBEsol": 1.42, "RPBE": 1.41}, "log10_of_the_hop's_rate_per_s": {"100 °C": {"r²SCAN": -35.2, "PBEsol": -34.6, "RPBE": -32.8, "spread": 2.4}, "400 °C": {"r²SCAN": -13.5, "PBEsol": -13.2, "RPBE": -12.2, "spread": 1.3}}, "host_settled_in_another_run_by_eV": {"r²SCAN": 0.15}, "in_r²SCAN": {"start's_distance_from_the_void_Å": 1.6, "at_the_start": {"neighbours": {"B": {"count": 1, "shortest_Å": 2.69, "mean_Å": 2.69}, "N": {"count": 1, "shortest_Å": 2.37, "mean_Å": 2.37}, "W": {"count": 9, "shortest_Å": 2.8, "mean_Å": 3.09}}, "charge_e": 0.64, "volume_Å³": 17.4, "moment_μB": 0.0}, "host_atoms_displaced_over_1_Å_at_the_start": {"B": 1, "N": 1, "W": 1}, "rise_in_the_cell's_pressure_on_insertion_GPa": 4.51, "estimated_change_at_a_relaxed_volume_eV": {"solution_energy": -0.27, "barrier": -0.09}, "at_the_top": {"neighbours": {"N": {"count": 1, "shortest_Å": 2.39, "mean_Å": 2.39}, "W": {"count": 8, "shortest_Å": 2.55, "mean_Å": 2.95}}, "charge_e": 0.45, "volume_Å³": 16.0, "moment_μB": 0.0}, "moving_most_across_the_top": "the guest", "at_the_end": {"neighbours": {"B": {"count": 1, "shortest_Å": 2.33, "mean_Å": 2.33}, "N": {"count": 1, "shortest_Å": 2.53, "mean_Å": 2.53}, "W": {"count": 11, "shortest_Å": 2.63, "mean_Å": 2.98}}, "charge_e": 0.19, "volume_Å³": 15.9, "moment_μB": 0.0}, "jump_Å": 2.09, "neighbours_left_behind": 5, "other_atoms_that_moved_over_1_Å": ["W 3.4"], "band": [[0.0, 0.0], [0.3, 0.69], [1.0, 0.77], [1.2, 2.11], [1.6, 2.2], [1.7, 2.97], [1.6, 3.49], [1.9, 2.83], [1.6, 1.46], [1.8, 1.08], [2.1, 1.44]], "band's_warnings": ["neb_end_point"], "other_bands'_tops_eV": ["3.94"], "proposed_paths_that_gave_no_band": 1, "moved_with_spin": false, "rise_in_the_cell's_pressure_from_start_to_top_GPa": 0.65}}, {"cell": 2, "solution_energy_eV": {"r²SCAN": 1.24, "PBEsol": 0.96, "RPBE": 1.39}, "barrier_eV": {"r²SCAN": 3.03, "PBEsol": 3.16, "RPBE": 2.84}, "top_over_the_element_eV": {"r²SCAN": 4.27, "PBEsol": 4.12, "RPBE": 4.23}, "end_over_start_eV": {"r²SCAN": 2.66, "PBEsol": 2.73, "RPBE": 2.52}, "log10_of_the_hop's_rate_per_s": {"100 °C": {"r²SCAN": -28.0, "PBEsol": -29.7, "RPBE": -25.4, "spread": 4.3}, "400 °C": {"r²SCAN": -9.5, "PBEsol": -10.5, "RPBE": -8.1, "spread": 2.4}}, "in_r²SCAN": {"start's_distance_from_the_void_Å": 1.0, "at_the_start": {"neighbours": {"B": {"count": 1, "shortest_Å": 2.63, "mean_Å": 2.63}, "W": {"count": 8, "shortest_Å": 2.69, "mean_Å": 2.91}}, "charge_e": 0.01, "volume_Å³": 18.1, "moment_μB": 0.0, "atoms_near": "B 1.46 1.77 1.30; W 1.50 -0.42 2.20; W 0.45 -2.12 -1.68; W -0.96 1.54 -2.09; W -2.74 -0.39 0.70; W -0.79 2.64 0.78; W 2.08 0.27 -2.03; W -0.97 -2.62 1.20; B -2.71 0.46 -1.33; N -2.50 1.53 1.39; N 2.43 -1.69 -1.37; W -2.06 -1.34 -2.33; W -0.83 -0.84 3.33; W 1.05 3.20 -1.19; N 1.80 -2.36 2.02"}, "host_atoms_displaced_over_1_Å_at_the_start": {"B": 2, "N": 2, "W": 3}, "rise_in_the_cell's_pressure_on_insertion_GPa": 4.27, "estimated_change_at_a_relaxed_volume_eV": {"solution_energy": -0.29, "barrier": -0.37}, "at_the_top": {"neighbours": {"W": {"count": 11, "shortest_Å": 2.5, "mean_Å": 2.95}}, "charge_e": 0.05, "volume_Å³": 16.8, "moment_μB": 0.0}, "moving_most_across_the_top": "the guest", "at_the_end": {"neighbours": {"W": {"count": 8, "shortest_Å": 2.61, "mean_Å": 2.78}}, "charge_e": -0.04, "volume_Å³": 17.1, "moment_μB": 0.0}, "jump_Å": 3.05, "neighbours_left_behind": 7, "other_atoms_that_moved_over_1_Å": ["N 2.6", "W 1.4", "W 1.1"], "band": [[0.0, 0.0], [0.4, 0.76], [0.5, 1.36], [0.4, 1.4], [0.4, 1.07], [0.8, 1.57], [1.3, 2.62], [1.9, 2.86], [2.6, 2.74], [3.0, 2.62], [3.0, 2.64]], "band's_warnings": ["neb_end_point"], "other_bands'_tops_eV": ["2.86", "3.84 (unfinished)"], "moved_with_spin": false, "rise_in_the_cell's_pressure_from_start_to_top_GPa": 2.23}}, {"cell": 3, "took_the_site_of_a_host_atom": "W", "solution_energy_eV": {"r²SCAN": 1.67, "PBEsol": 1.4, "RPBE": 1.77}, "barrier_eV": {"r²SCAN": 3.22, "PBEsol": 3.22, "RPBE": 2.93}, "top_over_the_element_eV": {"r²SCAN": 4.9, "PBEsol": 4.61, "RPBE": 4.7}, "end_over_start_eV": {"r²SCAN": 2.17, "PBEsol": 2.4, "RPBE": 2.13}, "log10_of_the_hop's_rate_per_s": {"100 °C": {"r²SCAN": -30.6, "PBEsol": -30.5, "RPBE": -26.7, "spread": 3.9}, "400 °C": {"r²SCAN": -11.0, "PBEsol": -10.9, "RPBE": -8.8, "spread": 2.2}}, "in_r²SCAN": {"start's_distance_from_the_void_Å": 2.6, "at_the_start": {"neighbours": {"B": {"count": 2, "shortest_Å": 2.59, "mean_Å": 2.59}, "N": {"count": 1, "shortest_Å": 2.3, "mean_Å": 2.3}, "W": {"count": 9, "shortest_Å": 2.84, "mean_Å": 3.07}}, "charge_e": 0.66, "volume_Å³": 16.7, "moment_μB": 0.0, "atoms_near": "N 0.61 -0.68 -2.11; B -1.78 -0.81 1.69; B -1.50 2.12 0.06; W 2.43 -0.87 1.19; W -1.43 -0.83 -2.43; W -1.47 1.38 2.14; W 0.71 2.84 0.74; W 2.18 -1.66 -1.31; W -3.08 0.05 0.19; B 2.25 1.44 1.69; W 0.82 -3.05 0.76; W -1.77 -2.72 0.33; B 0.76 1.73 2.67; W 3.01 1.18 -0.48; N -1.47 1.15 -2.81; W -0.34 -1.86 3.03"}, "host_atoms_displaced_over_1_Å_at_the_start": {"B": 2, "N": 3, "W": 3}, "rise_in_the_cell's_pressure_on_insertion_GPa": 3.72, "estimated_change_at_a_relaxed_volume_eV": {"solution_energy": -0.2, "barrier": -0.26}, "at_the_top": {"neighbours": {"B": {"count": 2, "shortest_Å": 2.3, "mean_Å": 2.31}, "W": {"count": 7, "shortest_Å": 2.59, "mean_Å": 2.98}}, "charge_e": 0.47, "volume_Å³": 16.8, "moment_μB": 0.0}, "moving_most_across_the_top": "the guest", "at_the_end": {"neighbours": {"B": {"count": 2, "shortest_Å": 2.36, "mean_Å": 2.41}, "W": {"count": 8, "shortest_Å": 2.71, "mean_Å": 2.93}}, "charge_e": 0.36, "volume_Å³": 16.5, "moment_μB": 0.0}, "jump_Å": 2.61, "neighbours_left_behind": 6, "other_atoms_that_moved_over_1_Å": ["W 2.3", "W 1.3", "N 1.3", "B 1.2", "B 1.1", "W 1.0"], "band": [[0.0, 0.0], [0.1, 0.0], [0.1, 0.45], [0.1, 0.89], [0.3, 1.2], [0.8, 2.93], [1.5], [2.4, 3.36], [2.6, 2.94], [2.6, 2.65], [2.6, 2.4]], "other_bands'_tops_eV": ["4.27 (unfinished)", "6.68 (unfinished)"], "moved_with_spin": false, "rise_in_the_cell's_pressure_from_start_to_top_GPa": 1.86}}, {"cell": 3, "solution_energy_eV": {"r²SCAN": 2.76, "PBEsol": 2.73, "RPBE": 2.93}, "barrier_eV": {"r²SCAN": 2.0, "PBEsol": 2.03, "RPBE": 1.83}, "top_over_the_element_eV": {"r²SCAN": 4.77, "PBEsol": 4.76, "RPBE": 4.76}, "end_over_start_eV": {"r²SCAN": 1.57, "PBEsol": 1.52, "RPBE": 1.31}, "log10_of_the_hop's_rate_per_s": {"100 °C": {"r²SCAN": -14.2, "PBEsol": -14.5, "RPBE": -11.8, "spread": 2.7}, "400 °C": {"r²SCAN": -1.8, "PBEsol": -2.1, "RPBE": -0.5, "spread": 1.6}}, "in_r²SCAN": {"start's_distance_from_the_void_Å": 1.1, "at_the_start": {"neighbours": {"N": {"count": 1, "shortest_Å": 2.33, "mean_Å": 2.33}, "W": {"count": 7, "shortest_Å": 2.64, "mean_Å": 2.83}}, "charge_e": 0.43, "volume_Å³": 15.6, "moment_μB": 0.0, "atoms_near": "N -1.00 -1.46 1.51; W 2.04 1.67 -0.02; W -2.15 0.00 -1.59; N 0.05 -2.56 -0.82; W -1.86 0.30 2.00; W 2.12 -1.57 -0.83; B 1.15 1.67 2.03; W -0.06 -1.39 -2.52; B -0.03 2.59 -1.26; W -0.64 2.74 0.91; N -3.08 -0.01 0.30; W 2.41 -0.33 1.96; B 1.65 -2.35 1.34; N -0.22 1.72 2.70; N 2.88 0.31 -1.38; W -0.47 -3.35 1.01"}, "host_atoms_displaced_over_1_Å_at_the_start": {"B": 1, "N": 1, "W": 2}, "rise_in_the_cell's_pressure_on_insertion_GPa": 4.42, "estimated_change_at_a_relaxed_volume_eV": {"solution_energy": -0.29, "barrier": -0.15}, "at_the_top": {"neighbours": {"B": {"count": 2, "shortest_Å": 2.21, "mean_Å": 2.39}, "N": {"count": 1, "shortest_Å": 2.45, "mean_Å": 2.45}, "W": {"count": 9, "shortest_Å": 2.54, "mean_Å": 2.89}}, "charge_e": 0.24, "volume_Å³": 15.3, "moment_μB": 0.0, "atoms_near": "B 0.62 2.10 0.29; N 2.17 -0.38 1.07; W -0.90 -2.37 -0.21; B -0.91 2.08 1.19; W -2.01 0.08 -1.71; W 1.05 0.92 2.36; W 1.20 1.48 -1.99; W -2.61 -0.55 1.13; W 2.62 -0.95 -0.97; W 1.31 -2.18 1.56; W 0.27 -1.68 -2.72; W 2.85 1.53 0.37; W -1.04 3.29 -0.71"}, "moving_most_across_the_top": "the guest", "at_the_end": {"neighbours": {"B": {"count": 1, "shortest_Å": 2.22, "mean_Å": 2.22}, "W": {"count": 9, "shortest_Å": 2.53, "mean_Å": 2.9}}, "charge_e": 0.06, "volume_Å³": 15.8, "moment_μB": 0.0}, "jump_Å": 3.14, "neighbours_left_behind": 4, "other_atoms_that_moved_over_1_Å": ["W 1.5", "W 1.1", "W 1.0", "B 1.0"], "band": [[0.0, 0.0], [0.2, 0.5], [1.0, 0.64], [1.9, 1.65], [2.6, 1.92], [3.0, 1.62], [3.3, 1.45], [3.7, 0.77], [3.3, 1.44], [3.2, 1.61], [3.1, 1.52]], "band's_warnings": ["neb_end_point"], "other_bands'_tops_eV": ["1.92", "1.92", "2.14", "2.34 (unfinished)", "6.52 (unfinished)"], "moved_with_spin": false, "rise_in_the_cell's_pressure_from_start_to_top_GPa": 1.03}}], "run_times": ["a search for paths on the learned potential PET-MAD-S 1.6 (111 atoms): 6,112 s on 16 vCPUs (Intel Xeon).", "r²SCAN relaxations and elastic bands in our DFT code, for a guest in a void, 20 runs (111 atoms): 23 to 151 s each on one H100.", "searches for saddles and their ends with a learned potential, and not DFT, 9 runs (111 atoms): 14 to 85 s each on one shared H100.", "a search for paths on the learned potential PET-MAD-S 1.6, 5 runs (111 atoms): 1,078 to 3,571 s each on 4 vCPUs (AMD EPYC, AMD EPYC 9755, Intel Xeon).", "searches for lower electronic states, and single points in r²SCAN, PBEsol and RPBE, in our DFT code, 6 runs (111 atoms): 81 to 140 s each on one H100.", "r²SCAN relaxation of an element's crystal in our DFT code (1 atoms): 19 s on 8 vCPUs (AMD EPYC).", "PBEsol relaxation of an element's crystal in our DFT code (1 atoms): 16 s on 8 vCPUs (AMD EPYC).", "RPBE relaxation of an element's crystal in our DFT code (1 atoms): 20 s on 8 vCPUs (AMD EPYC).", "searches for lower electronic states, and single points in r²SCAN, PBEsol and RPBE, in our DFT code, 3 runs (110 atoms): 34 to 39 s each on one H200."]}